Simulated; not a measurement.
{"formula": "Zr4Mo2C3P3", "space_group": "C2/c", "property": "electric field gradients and quadrupole couplings", "method": {"name": "r²SCAN", "program": "dft", "known_error": "In our tests on 74 crystals, 83 quadrupole couplings of various elements lay typically 10% from the measured ones, and within 25% four times in five, though small ones can be far off."}, "notes": ["The gradients are for atoms at rest. Vzz is the tensor's principal value of largest size. A coupling is the size of eQVzz/h, for the isotope's tabulated quadrupole moment Q (Stone, IAEA, INDC(NDS)-0833, 2021). A site's number counts its element's sites in the structure's order."], "caution": "Some of these results are doubtful; see the notes after them.", "structure": {"cell": {"a": 10.049, "b": 5.82, "c": 12.371, "beta": 105.54}, "sites": [["Zr", "8f", 0.1191, 0.0802, 0.1068], ["Zr", "8f", 0.2131, 0.0849, 0.3932], ["Mo", "8f", 0.0588, 0.4134, 0.9125], ["C", "4c", 0.25, 0.25, 0], ["C", "8f", 0.0826, 0.2516, 0.5001], ["P", "4e", 0, 0.8821, 0.25], ["P", "8f", 0.1514, 0.4322, 0.2511]], "relaxed_in": "r²SCAN", "starting_structure": "a calculated one from the Open Quantum Materials Database"}, "values": {"sites": {"Zr1": {"Vzz_1e21_V_per_m2": -3.37, "asymmetry": 0.82, "isotope": "91Zr", "quadrupole_coupling_size_MHz": 14.3, "highest_NQR_line_MHz": 3.91}, "Zr2": {"Vzz_1e21_V_per_m2": -3.09, "asymmetry": 0.57, "isotope": "91Zr", "quadrupole_coupling_size_MHz": 13.2, "highest_NQR_line_MHz": 3.74}, "Mo": {"Vzz_1e21_V_per_m2": 1.75, "asymmetry": 0.66, "Vzz_axis": "at 14° to its shortest bond (to C)", "isotope": "95Mo", "quadrupole_coupling_size_MHz": 0.933, "highest_NQR_line_MHz": 0.261}, "C1": {"Vzz_1e21_V_per_m2": 0.48, "asymmetry": 0.85}, "C2": {"Vzz_1e21_V_per_m2": 0.63, "asymmetry": 0.1}, "P1": {"Vzz_1e21_V_per_m2": 4.16, "asymmetry": 0.36}, "P2": {"Vzz_1e21_V_per_m2": 4.15, "asymmetry": 0.42}}}, "ground_state": {"method": "r²SCAN", "program": "dft", "energy_above_hull_meV_per_atom": 54, "magnetic_order": "none"}, "notes_on_the_results": {"notes": ["By Löwdin's projections, Mo's d orbitals hold 5.10 electrons, and dxy + dx²−y² − (dxz + dyz)/2 − dz² is +0.07, with z along the axis of Vzz. These counts move charge from anions to cations, so they compare only between sites with like neighbours, and to about 0.03 electron. A positive imbalance makes Vzz more positive, but uneven p orbitals, which aren't counted, often outweigh it.", "At Zr1, Zr2, C1, C2, P1 and P2, a coarser mesh of k-points may change the gradient by up to a quarter, or by 0.04 × 10²¹ V/m² where it is small.", "Where the asymmetry is near 1, Vzz's sign and axis say little."]}, "run_times": {"this_property": ["r²SCAN single point with electric field gradients, 2 runs (24 atoms): 20 s (288 k-points) and 35 s (605 k-points) on 16 vCPUs (AMD EPYC).", "r²SCAN single point (24 atoms, 288 k-points): 30 s on 16 vCPUs (AMD EPYC).", "Together these used 23 vCPU-minutes."]}}